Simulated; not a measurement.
{"formula": "YFeNi4", "space_group": "P-6m2", "property": "magnetic ground state among collinear orders", "method": {"name": "r²SCAN", "program": "dft", "known_error": "On metals of V to Ni other than oxides and halides in our tests, it told rightly whether a magnet has a net moment or is an antiferromagnet in 82 of 96, made strong magnets' net moments 14% too large on average, and gave moments to 13 of 22 that have no magnetic order. Its competing phases and elements may have used any of our builds. Put on one zero, their energies agreed within 0.13 meV per atom in nine of ten, but about one magnetic run in fifty ended in another state."}, "notes": ["The moments are spins alone, and a site's is that within a sphere whose radius is about 0.4 of its atom's shortest bond.", "A label such as Ni1 counts that element's sites, in the structure's order.", "Moments that are too large can reverse the polarisation's sign, as they do in iron.", "r²SCAN puts the magnetic metals Cr, Fe and Co too low in energy beside many of their compounds, so one that has been made can seem unstable, most of all where that element is among its competing phases.", "In our tests r²SCAN made most magnetic metals' net moments too large, a few by over half. A weak moment can be several times too large, and even a large one may not be real."], "caution": "Some of these results are doubtful; see the notes after them.", "structure": {"cell": {"a": 4.942, "c": 3.874}, "sites": [["Y", "1a", 0, 0, 0], ["Fe", "1c", "1/3", "2/3", 0], ["Ni", "1e", "2/3", "1/3", 0], ["Ni", "3k", 0.5015, 0.4985, 0.5]], "relaxed_in": "r²SCAN", "starting_structure": "a calculated one from the Materials Project"}, "values": {"magnetic_order": "ferromagnetic", "kind_of_order_is_decided_in_this_method": true, "net_moment_μB_per_formula_unit": 4.42, "magnetisation_T": 0.63, "site_moments_μB": {"Y": -0.11, "Fe": 2.96, "Ni1": 0.35, "Ni2": 0.57}, "spin_polarisation_at_fermi_level_percent": -54, "list_of_orders": [{"order": "parallel spins", "energy_meV_per_magnetic_atom": 0}, {"order": "spins opposed in none of the Fe–Fe pairs at 3.87 Å and 1/3 at 4.94 Å", "energy_meV_per_magnetic_atom": 21}, {"order": "spins opposed in none of the Fe–Fe pairs at 3.87 Å and 2/3 at 4.94 Å", "energy_meV_per_magnetic_atom": 43}, {"order": "spins opposed in all of the Fe–Fe pairs at 3.87 Å and none at 4.94 Å", "energy_meV_per_magnetic_atom": 75}]}, "measured": ["Measured on YFeNi4 (P6/mmm): saturation moment per atom 0.597 μB.", "Measured on YFeNi4 (alloy, P6/mmm): saturation moment per atom 0.6667 μB (4 K, magnetometry up to 21 kOe)."], "ground_state": {"method": "r²SCAN", "program": "dft", "energy_above_hull_meV_per_atom": 56}, "notes_on_the_results": {"notes": ["By their coarse meshes of k-points, the list's energies can be several meV off.", "The polarisation is averaged over about 0.1 eV, and is negative since it favours the minority spin.", "The crystal lies 56 meV per atom above another structure of this formula, one built by analogy with a form of YNi₄Si, in space group Cmmm.", "This is the lowest state found from seven collinear starts. The list's distances and energies, per magnetic atom, are from rougher runs with fewer k-points, on the structure relaxed from parallel spins. With the two compared states relaxed and with the full k-points, the best other state of short period (spins opposed in none of the pairs at 3.87 Å and 2/3 at 4.94 Å) lies 42 meV per magnetic atom higher. An order that turns over less often, as with two layers up and two down, or unevenly, as with one spin in four, lies closer to parallel spins, at +21 meV per magnetic atom in the rougher runs, but isn't counted as the best other state. The list leaves out further states, from +88 up. The atoms that count as magnetic here are all of the Fe and 3/4 of the Ni."]}}